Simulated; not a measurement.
{"formula": "CeMnIrO6", "space_group": "P-31c", "property": "relaxed structure and formation energy", "method": {"name": "r²SCAN+U (U = 1 eV on Ce and 1.7 eV on Mn)", "program": "dft", "known_error": "On oxides and halides of Ce and uranium in our tests, it missed measured formation enthalpies by 0.04 eV per atom on average."}, "notes": ["A learned potential took the relaxation's first steps, and DFT finished it. No distortion of lower symmetry was looked for, except any that an order of spins or orbitals brings, so the crystal may be unstable against one.", "The values with spin–orbit coupling rest on a further run, with no atom moved and the spins started along c. All the others leave it out.", "The hull is built from a list of measured and predicted phases of these elements, in the same method. Most of those were relaxed by a learned potential and then loosely by DFT, which in a few left the potential's cell as it was.", "The energies of the metals with a U, and of O₂, F₂ and Cl₂, each have a shift that is fitted to measured formation enthalpies.", "The formation energy is relative to Ce's fitted energy, Mn's fitted energy, fcc Ir and O₂'s fitted energy.", "Our list of phases has no other structure of this formula, so none was compared.", "The formation energy isn't corrected for spin–orbit coupling.", "The magnetic orders were compared without spin–orbit coupling, which is strong on Ir, and can change which is lowest.", "r²SCAN+U can choose the wrong magnetic order, or give one to a crystal that really has none."], "caution": "Some of these results are doubtful; see the notes after them.", "values": {"formation_energy_eV_per_atom": -1.976, "energy_above_hull_meV_per_atom": 241, "band_gap_eV": 0.0, "states_at_fermi_level_per_eV_per_atom": 0.04, "unenhanced_sommerfeld_coefficient_mJ_per_K2_per_mol_of_atoms": 0.09, "density_g_per_cm3": 7.28, "volume_Å3_per_atom": 12.25, "magnetic_order": "ferrimagnetic", "kind_of_order_is_decided_in_this_method": true, "net_moment_μB_per_formula_unit": 2.0, "band_gap_with_spin_orbit_eV": 0.0, "states_at_fermi_level_with_spin_orbit_per_eV_per_atom": 0.07, "dimensions_of_bonding": 3, "is_polar": false, "nearest_neighbours_Å": {"Ir–O": 1.95, "Mn–O": 2.15, "Ce–O": 2.24}, "neighbours": {"Ce": "6 O at 2.24 Å [CeO₆ octahedron, angles 76 to 99°]", "Mn": "6 O at 2.15 Å [MnO₆ octahedron, angles 84 to 96°]", "Ir": "6 O at 1.95 Å [IrO₆ octahedron, angles 85 to 92°]", "O": "1 Ir at 1.95 Å, 1 Mn at 2.15 Å and 1 Ce at 2.24 Å"}, "shortest_distances_of_other_pairs_Å": {"Ce–Ir": 3.12, "Ce–Mn": 3.81, "Mn–Ir": 3.81}, "lowest_mixture_of_other_formulas": [{"formula": "CeO2", "space_group": "Fm-3m", "share_of_atoms": 0.333, "formation_energy_eV_per_atom": -3.768, "structure_is_from": "the Materials Project"}, {"formula": "IrO2", "space_group": "P4_2/mnm", "share_of_atoms": 0.333, "formation_energy_eV_per_atom": -1.048, "structure_is_from": "the Materials Project"}, {"formula": "MnO2", "space_group": "P4_2/mnm", "share_of_atoms": 0.333, "formation_energy_eV_per_atom": -1.836, "structure_is_from": "the Materials Project"}], "energy_above_that_mixture_meV_per_atom": 241}, "structure": {"cell": {"a": 5.411, "c": 8.697}, "sites": [["Ce", "2c", "1/3", "2/3", 0.25], ["Mn", "2b", 0, 0, 0], ["Ir", "2d", "2/3", "1/3", 0.25], ["O", "12i", 0.0417, 0.3602, 0.626]], "relaxed_in": "r²SCAN+U (U = 1 eV on Ce and 1.7 eV on Mn)", "before_relaxation": {"source": "a calculated one from the Alexandria database", "space_group": "P-31c", "cell": {"a": 5.464, "c": 8.906}, "sites": [["Ce", "2c", "1/3", "2/3", 0.25], ["Mn", "2b", 0, 0, 0], ["Ir", "2d", "2/3", "1/3", 0.25], ["O", "12i", 0.0394, 0.3616, 0.6275]]}}, "notes_on_the_results": {"notes": ["The states at the Fermi level are averaged over about 0.1 eV. Its bands overlap so little that this average may be what gives it most of them, so they and the Sommerfeld coefficient are only rough.", "Through its 6 O, Ce shares edges with 3 Ir, and corners with 6 Mn. Through its 6 O, Mn shares corners with 6 Ce and 6 Ir. Through its 6 O, Ir shares edges with 3 Ce, and corners with 6 Mn.", "Occupations of the f and d shells' natural orbitals, out of 1 for each spin, with U = 1 eV on Ce and 1.7 eV on Mn: Ce, majority 0.12 × 2, 0.11, 0.04 × 3, 0.00 and minority 0.16, 0.09 × 2, 0.04 × 3, 0.01; Mn, majority 0.99 × 3, 0.90 × 2 and minority 0.11 × 2, 0.04, 0.03 × 2.", "The electrons with a U may settle in several states, and this is the lowest that a search found in this cell.", "Any gap is under 0.05 eV, as the valence and conduction bands touch or nearly do.", "With spin–orbit coupling it has no gap, as the valence and conduction bands, of both spins together, overlap by at least 0.07 eV. Without it there is none, as they overlap by at least 0.02 eV. The two overlaps come from different k-points, so a change in them needn't all be the coupling's.", "The crystal comes out as a metal with its U, which suits insulators: a U favours moments, and an order of charges or orbitals that would open a gap can be missed."]}, "run_times": {"relaxation_and_ground_state": ["The learned potential PET-OMat, first guess at the structure, which DFT may not use (18 atoms): 7 s on 4 vCPUs (Intel Xeon).", "r²SCAN+U single point, 6 runs (18 atoms, spin-polarised): from 16 s (24 k-points, light settings) to 71 s (48 k-points) on 4 vCPUs (Intel Xeon), summing to 4.2 min.", "r²SCAN+U single point, 10 runs (spin-polarised): from 8 s (18 atoms, 192 k-points, light settings) to 4.5 min (72 atoms, 42 k-points) on 16 vCPUs, summing to 13 min.", "r²SCAN+U search for the lowest filling of the orbitals, 2 runs (18 atoms, 18 k-points, spin-polarised, light settings): 21 to 31 s each on 4 vCPUs (Intel Xeon).", "r²SCAN+U relaxation, 3 runs (spin-polarised): from 43 s (18 atoms, 245 k-points, 7 steps) to 14 min (72 atoms, 24 k-points, 9 steps) on 16 vCPUs, summing to 17 min.", "r²SCAN+U single point with band energies, 5 runs (18 atoms, 486 k-points, spin-polarised): from 16 s (bands at 27 k-points) to 2.5 min (bands at 448 k-points) on 16 vCPUs, summing to 5.8 min.", "r²SCAN+U single point with density of states (18 atoms, 81 k-points, 648-point k-mesh for the density of states, spin-polarised): 23 s on 16 vCPUs (Intel Xeon).", "r²SCAN+U+SOC single point with density of states (18 atoms, 81 k-points, 648-point k-mesh for the density of states): 87 s on 16 vCPUs (AMD EPYC).", "r²SCAN+U+SOC single point with band energies (18 atoms, 81 k-points, bands at 18 k-points): 3.2 min on 16 vCPUs (Intel Xeon).", "Together these used 11 vCPU-hours."]}}